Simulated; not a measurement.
{"formula": "Ti2Sn", "space_group": "P6_3/mmc", "property": "vacancy", "of": {"defect": "Sn vacancy", "charge": 0}, "method": {"name": "r²SCAN supercell, relaxed in a fixed cell", "program": "dft", "known_error": "In 25 pure metals the vacancy's energy was 0.3 eV from the measured one on average and up to 1.1 eV off; no alloy or metallic compound was checked, and of magnetic compounds only two oxides, whose O vacancies were 0.3 and 0.9 eV too high."}, "notes": ["Those differ slightly, which adds to the error of any difference between the runs, and can by itself fail a check.", "The values leave out spin–orbit coupling.", "The remaining notes are on the crystal's structure and ground state.", "A real form can lie above another if it is made at high pressure or temperature. DFT can also misrank two forms, as r²SCAN puts rutile above anatase, and hcp Co above bcc."], "values": {"formation_energy_with_its_atom_put_in_its_element_eV": null, "element_as": null, "change_of_net_moment_muB": null}, "structure": {"cell": {"a": 4.734, "c": 5.626}, "sites": [["Ti", "2a", 0, 0, 0], ["Ti", "2c", "1/3", "2/3", 0.25], ["Sn", "2d", "1/3", "2/3", 0.75]], "relaxed_in": "r²SCAN", "starting_structure": "a measured one from the Crystallography Open Database"}, "ground_state": {"method": "r²SCAN", "program": "dft", "energy_above_hull_meV_per_atom": 13, "magnetic_order": "none"}, "notes_on_the_results": {"notes": ["Its energy isn't settled. It changes the moments of atoms over 5.0 Å away by up to 0.8 μB, so either its own holes or electrons have settled far from it, or the whole supercell has turned magnetic. In a supercell of 48 atoms that repeats every 9.5 Å, the calculation gave 0.88 eV for the vacancy, against grey Sn (space group Fd-3m). The cell's net moment changed by 2.93 μB. A lone vacancy's energy in this crystal may be very different, so nothing here counts as a value. A learned potential (PET-OMat) gave DFT its first guess.", "The remaining notes are on the crystal's structure and ground state.", "The crystal lies 13 meV per atom above another structure of this formula, one from the Materials Project in space group P6_3/mmc, which starts out like this one and relaxes to a lower minimum."]}, "run_times": {"this_property": ["The learned potential PET-OMat, relaxations of a supercell with a vacancy (47 atoms, 1 defect position): 29 s on 16 vCPUs (AMD EPYC).", "r²SCAN relaxation in a fixed cell, 7 runs (3×3×3 k-mesh): from 33 s (47 atoms, 5 steps) to 3.1 min (47 atoms, spin-polarised, 10 steps) on 16 vCPUs (AMD EPYC), summing to 10 min.", "r²SCAN single point, 3 runs (47 atoms, 3×3×3 k-mesh, spin-polarised): 21 to 28 min each on 16 vCPUs, summing to 75 min.", "r²SCAN single point, 3 runs (47 atoms, 3×3×3 k-mesh, spin-polarised): 24 to 64 min each on 32 vCPUs, summing to 1.9 h.", "r²SCAN single point, 2 runs (6 atoms): 5 s (6×6×6 k-mesh) and 10 s (1,440 k-points) on 4 vCPUs (AMD EPYC).", "r²SCAN single point, 6 runs (47 atoms, spin-polarised): from 88 s (3×3×3 k-mesh) to 6.4 min (180 k-points) on 16 vCPUs (AMD EPYC), summing to 16 min.", "r²SCAN single point, with its SCF unconverged, 3 runs (47 atoms, 3×3×3 k-mesh, spin-polarised): 11 to 14 min each on 16 vCPUs (AMD EPYC), summing to 35 min.", "Together these used 97 vCPU-hours.", "Its runs, timed or not, include those on the perfect crystal, but not any shared ones behind its element's energy."]}}